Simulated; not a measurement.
{"formula": "Ca2AgGa3Al4", "space_group": "P-4m2", "property": "plasma frequency and Fermi velocity", "method": {"name": "r²SCAN", "program": "The DFT code and BoltzTraP2 26.3.1", "known_error": "In our tests on 28 metals, its plasma frequencies missed the measured ones by 13% in the median and were mostly too high, most of all in the magnets Fe and FeSn, at 1.7 and 2.6 times the measured."}, "notes": ["BoltzTraP2 interpolated the bands from 4692 irreducible k-points. The sums over the Fermi surface are at 300 K, without spin–orbit coupling. The plasma frequency is Drude's, unscreened. All electrons are taken to have one mean free path λ, which isn't calculated. Correlations that make electrons heavier are left out."], "values": {"plasma_frequency_eV": 4.16, "rms_fermi_velocity_1e5_m_per_s": 7.72, "resistivity_times_mean_free_path_1e-16_ohm_m2": 23.4, "lowest_plasma_frequency_eV": 1.75, "highest_plasma_frequency_eV": 4.95, "resistivity_times_mean_free_path_along_best_axis_1e-16_ohm_m2": 17.0, "resistivity_times_mean_free_path_along_worst_axis_1e-16_ohm_m2": 95.2}, "structure": {"cell": {"a": 4.242, "c": 11.092}, "sites": [["Ca", "2g", 0, 0.5, 0.2474], ["Ag", "1a", 0, 0, 0], ["Ga", "1b", 0.5, 0.5, 0], ["Ga", "2g", 0, 0.5, 0.6394], ["Al", "1c", 0.5, 0.5, 0.5], ["Al", "1d", 0, 0, 0.5], ["Al", "2g", 0, 0.5, 0.865]], "relaxed_in": "r²SCAN", "starting_structure": "a calculated one from the Alexandria database"}, "ground_state": {"method": "r²SCAN", "program": "dft", "energy_above_hull_meV_per_atom": 24, "magnetic_order": "none"}, "notes_on_the_results": {"notes": ["The plasma frequency is 4.95 eV in the ab plane and 1.75 along c, with a root mean square of 4.16. On their own k-mesh, these sums have 0.22 states per eV and atom at the Fermi level.", "The resistivity times λ is 17.0 × 10⁻¹⁶ Ω m² in the ab plane and 95.2 along c, with a harmonic mean of 23.4."]}, "run_times": {"this_property": ["r²SCAN single point with band energies (10 atoms, 256 k-points, bands at 50 k-points): 29 s on 4 vCPUs (AMD EPYC).", "r²SCAN single point with band energies, 12 runs (10 atoms, 256 k-points): from 12 s (bands at 105 k-points) to 47 s (bands at 1,734 k-points) on 16 vCPUs (AMD EPYC), summing to 5.0 min.", "BoltzTraP2, band interpolation and Boltzmann transport, 5 runs (10 atoms, 6 bands): from 6 s (50 irreducible k-points) to 22 s (1,734 irreducible k-points) on 4 vCPUs (AMD EPYC), summing to 52 s.", "BoltzTraP2, band interpolation and Boltzmann transport (10 atoms, 6 bands, 4,692 irreducible k-points): 1.7 min on 32 vCPUs (AMD EPYC).", "Together these used 2.4 vCPU-hours."]}}